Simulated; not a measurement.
{"film": "amorphous Ge₂As₃Se₅", "guest": "Ti", "charge": "0", "method": "Plane-wave PAW DFT in our DFT code, at Γ, in fixed periodic cells with one added atom of the guest. Many starts were proposed by a learned potential, and r²SCAN found every structure here, with a cutoff of 330 eV, coarse grids and a held total spin. Energies are single points at those structures, with a free spin and the program's search for lower electronic states, in r²SCAN, r²SCAN+rVV10 and PBEsol at 570 eV, and in HSE06 and DD-PBE0 at 510 eV. (The cutoffs are smooth, and the program's warnings quote their upper ends, 10% higher.) Another method may prefer another site, spin or path than r²SCAN's. DD-PBE0 is PBE0 with 1/ε∞ of exact exchange, here 0.14. A full shell with a wide gap was tested for a magnetic state only in r²SCAN. There is no spin–orbit coupling, and no thermal or zero-point term. A cell's highest filled and lowest empty Kohn–Sham levels are given where they lie at the guest, shifted for its images, which can put them outside the gap.", "cells": "The film is modelled by 6 periodic cells, with no surface, which were chosen from 10 for a low energy and a wide gap. First a learned NEP potential quenched them from the melt at a median rate of about 0.5 K/ps under 0.3 GPa, and the learned PET-MAD-S 1.6 annealed those. r²SCAN, in an earlier build of our DFT code, then aged each by keeping whichever of over 100 local disturbances lowered it, and r²SCAN+rVV10 relaxed it to zero stress. This record uses 2 of them.", "check_against_measurements": "This film and charge haven't been checked. In the method's main check, which it missed, singly charged ions' barriers in SiO₂ and As₂Se₃ were about a quarter too low. Six looser comparisons were from 56% too low to 31% too high, and four disputed or doubtful measurements were missed by factors of 2 to 9.", "known_errors": "Cells' barriers scatter by a median 21% of their mean. A missed chain leaves a barrier too high, and a missed site too low. Searched twice as hard from another seed, 11 barriers under 2.8 eV moved by a mean of 7% (37% at worst). Higher ones are usually too high: 11 moved by a mean of 12% (39% at worst), mostly downwards. The RPA, at r²SCAN's structures, differed from 113 full shells' barriers by a mean of 4%, and VASP's r²SCAN from 14 barriers by 1%. In cells four times as large, 9 barriers at charge +1 moved by a mean of 1.4%, and 3 other saddles weren't found again. Real films have rarer and deeper traps, and other defects, than a few small cells do.", "film_alone": {"atoms_in_a_cell": {"As": 30, "Ge": 20, "Se": 50}, "density_g_per_cm3": 4.48, "r²SCAN_permittivity_at_Γ_as_a_median_of_three_cells": {"static": 9.21, "optical": 6.99}, "gap_at_Γ_eV": {"r²SCAN": 1.32, "r²SCAN+rVV10": 1.31, "PBEsol": 1.06, "HSE06": 1.78, "DD-PBE0": 1.85}, "flaws_summed_over_these_cells": {"As with 4 bonds": 1, "Ge with 3 bonds": 2, "Ge with 2 bonds": 2, "Se with 3 bonds": 3, "Se with 1 bonds": 2}}, "definitions": "A cell's barrier is the highest top on the lowest chain of hops found that takes the guest from its lowest site to a site at least 10 Å away, and counts from the lowest site. The search, in r²SCAN, pulled the guest from the low sites in many directions, ran elastic bands between some of them, converged the saddles that mattered, and relaxed to both sides of each. The other methods were run only at the first site and r²SCAN's one or two highest tops, so they can miss their own highest. It's that atom's own barrier, with no field and no other defect. The charge is the whole cell's, and the barrier has no correction for its images. The film's strain energy is that of its atoms as they stand, with the guest taken away, over the untouched film. Its lasting change compares the last site with the first, each emptied and relaxed. Two of the film's atoms count as bonded up to 0.33 Å over their covalent radii's sum, unless both are Si, Ge, B or P and they share two or more N, O or C neighbours. A bond is listed as broken or made only if their distance also changes by over 0.5 Å, and a metal's contacts with metals, Si or Ge aren't listed.", "this_charge's_mean_energy_over_the_stablest_at_mid-gap_eV": {"r²SCAN": 0.0, "HSE06": 0.0}, "mean_barrier_eV": {"r²SCAN": 2.52, "r²SCAN+rVV10": 2.48, "PBEsol": 1.99, "HSE06": 2.72, "DD-PBE0": 2.5}, "methods_spread_percent_of_r²SCAN's": 29, "methods_agree_on_the_cells'_order": true, "rates": {"about": "log₁₀ of the rate a second of such a move, from each method's mean barrier, with an assumed prefactor of 10¹³ a second, no field, and the film and the charge unchanged. An error of 0.2 eV is 1.5 powers of ten at 400 °C.", "100 °C": {"r²SCAN": -21.0, "r²SCAN+rVV10": -20.5, "PBEsol": -13.9, "HSE06": -23.7, "DD-PBE0": -20.8, "r²SCAN's_slowest_and_fastest_cells": [-24.5, -17.6]}, "400 °C": {"r²SCAN": -5.9, "r²SCAN+rVV10": -5.6, "PBEsol": -1.9, "HSE06": -7.4, "DD-PBE0": -5.7, "r²SCAN's_slowest_and_fastest_cells": [-7.8, -4.0]}}, "by_cell": {"cell 1": {"search": "4 paths that a learned potential proposed, 355 pulls (154 of them drawing together atoms of the film that had lost a bond) and 12 bands met 327 sites and 20 converged saddles, in 33,240 force calls, of which the last 3,966 gained little or nothing.", "barrier_eV": {"r²SCAN": 2.77, "r²SCAN+rVV10": 2.72, "PBEsol": 2.26, "HSE06": 3.01, "DD-PBE0": 2.8}, "r²SCAN": {"lowest_site": {"film's_bonds_changed": {"broken": {"As–Se": 1, "Ge–Se": 2}, "made": {"As–Ge": 1}}, "neighbours_Å": "Se 2.33, Se 2.46, Se 2.52, Se 2.62, Se 2.74", "guest's_Bader_charge_e": 1.67, "cell's_moment_μB": 0, "lowest_empty_level": {"over_the_film's_valence_edge_eV": 0.94, "share_on_the_guest": 0.42}, "film's_strain_energy_eV": 4.53, "atoms_within_3.6_Å_of_the_guest_xyz": "Se 0.51 -1.32 1.86; Se 0.48 -1.12 -2.14; Se -2.50 -0.13 -0.22; Se -0.84 2.04 1.42; Se 2.50 1.09 -0.22; Ge -1.87 -1.17 -2.22; Ge -1.43 -0.03 2.91"}, "highest_top": {"distance_from_the_lowest_site_Å": 4.9, "film's_bonds_changed_since_then": {"broken": {"As–Ge": 1, "As–As": 1, "Ge–Se": 3}, "made": {"As–Se": 2, "Ge–Ge": 1, "Ge–Se": 2}}, "neighbours_Å": "Se 2.36, Se 2.53, Se 2.57, Se 2.62, As 2.66, Ge 3.03, Se 3.38", "guest's_Bader_charge_e": 1.64, "cell's_moment_μB": 0, "lowest_empty_level": {"over_the_film's_valence_edge_eV": 0.54, "share_on_the_guest": 0.52}, "film's_strain_energy_eV": 5.19, "atoms_within_3.6_Å_of_the_guest_xyz": "Se -1.28 1.89 0.61; Se 2.11 -0.94 -1.04; Se -1.31 -2.03 0.88; Se -1.07 0.11 -2.38; As 0.73 -1.47 2.09; Ge -0.53 2.49 -1.63; Ge 0.66 -1.48 -2.82; Se 1.86 1.96 2.04; Se 1.79 2.55 -1.66"}, "hops": [{"top_eV": 2.18, "top_is": "the highest point of a pull or a band, as no saddle converged", "neighbours_at_the_top_Å": "Se 2.38, Se 2.50, Se 2.58, Se 2.60, As 2.88, Ge 3.17, Se 3.23", "next_site_eV": 0.52, "neighbours_there_Å": "Se 2.38, Se 2.44, Se 2.48, Se 2.54, Ge 2.69, Ge 3.01", "guest_moves_Å": 2.3, "film's_largest_move_Å": 2.5, "lesser_sites_passed": 2}, {"top_eV": 2.43, "top_is": "the highest point of a pull or a band, as no saddle converged", "neighbours_at_the_top_Å": "Se 2.38, Se 2.38, Se 2.48, Se 2.71, Ge 2.76, Se 2.80", "next_site_eV": 1.17, "neighbours_there_Å": "Se 2.35, Se 2.43, Se 2.44, Se 2.78, Se 2.81", "guest_moves_Å": 2.4, "film's_largest_move_Å": 2.8, "lesser_sites_passed": 3}, {"top_eV": 2.47, "neighbours_at_the_top_Å": "Se 2.34, Se 2.43, Se 2.55, Se 2.70, Se 2.91", "next_site_eV": 0.82, "neighbours_there_Å": "Se 2.46, Se 2.50, Se 2.65, Ge 2.68, Se 2.73, Se 2.74, Ge 3.09", "guest_moves_Å": 0.6, "film's_largest_move_Å": 3.1, "lesser_sites_passed": 2}, {"top_eV": 2.02, "top_is": "the highest point of a pull or a band, as no saddle converged", "neighbours_at_the_top_Å": "Se 2.45, Se 2.63, Se 2.65, Se 2.71, Ge 2.76, As 2.97", "next_site_eV": 0.81, "neighbours_there_Å": "Se 2.46, Se 2.49, Se 2.64, Ge 2.66, Se 2.73, Se 2.75, Ge 3.10", "guest_moves_Å": 0.0, "film's_largest_move_Å": 0.5}, {"top_eV": 2.16, "top_is": "the highest point of a pull or a band, as no saddle converged", "neighbours_at_the_top_Å": "Se 2.34, Se 2.63, Se 2.67, Se 2.68, Se 2.76, Se 2.77, Ge 2.94", "next_site_eV": 1.13, "neighbours_there_Å": "Se 2.37, Se 2.40, Se 2.64, Se 2.66, Se 2.88, Ge 3.00, Se 3.01", "guest_moves_Å": 0.6, "film's_largest_move_Å": 1.9}, {"top_eV": 2.77, "neighbours_at_the_top_Å": "Se 2.36, Se 2.53, Se 2.57, Se 2.62, As 2.66, Ge 3.03, Se 3.38", "next_site_eV": 0.7, "neighbours_there_Å": "Se 2.39, Se 2.40, Se 2.48, As 2.70, As 3.03, Ge 3.06", "guest_moves_Å": 8.3, "film's_largest_move_Å": 3.6, "lesser_sites_passed": 9}], "film's_bonds_changed_at_the_end": {"broken": {"As–Se": 4, "As–Ge": 1, "Ge–Se": 1}, "made": {"As–Se": 4, "Ge–Se": 2}}, "lasting_change_in_the_film_eV": -0.42}}, "cell 2": {"search": "4 paths that a learned potential proposed, 322 pulls (129 of them drawing together atoms of the film that had lost a bond) and 18 bands met 301 sites and 33 converged saddles, in 31,640 force calls, of which the last 5,010 gained little or nothing.", "barrier_eV": {"r²SCAN": 2.27, "r²SCAN+rVV10": 2.24, "PBEsol": 1.72, "HSE06": 2.42, "DD-PBE0": 2.2}, "r²SCAN": {"lowest_site": {"film's_bonds_changed": {"broken": {"As–Se": 2, "Ge–Se": 1}, "made": {"As–Ge": 1}}, "neighbours_Å": "Se 2.46, Se 2.46, Se 2.47, As 2.55, Se 2.65, As 3.00, As 3.11", "guest's_Bader_charge_e": 1.62, "cell's_moment_μB": 0, "lowest_empty_level": {"over_the_film's_valence_edge_eV": 0.96, "share_on_the_guest": 0.38}, "film's_strain_energy_eV": 3.38, "atoms_within_3.6_Å_of_the_guest_xyz": "Se 1.53 1.58 -1.11; Se -1.34 1.64 1.26; Se 1.08 -1.48 1.66; As -2.02 -1.44 -0.59; Se -0.21 -1.48 -2.18; As -0.62 2.30 -1.82; As -2.79 0.83 -1.10; As -0.14 1.11 3.26; Ge -0.79 0.52 -3.41"}, "highest_top": {"distance_from_the_lowest_site_Å": 4.6, "film's_bonds_changed_since_then": {"broken": {"As–Se": 1, "As–Ge": 1}, "made": {"As–Se": 3, "Ge–Se": 1}}, "neighbours_Å": "Se 2.40, Se 2.53, As 2.54, Se 2.58, Se 2.71, Ge 2.90", "guest's_Bader_charge_e": 1.59, "cell's_moment_μB": 0, "lowest_empty_level": {"over_the_film's_valence_edge_eV": 0.71, "share_on_the_guest": 0.41}, "film's_strain_energy_eV": 4.15, "atoms_within_3.6_Å_of_the_guest_xyz": "Se -1.83 -0.70 -1.40; Se 1.33 -0.68 -2.04; As 0.08 2.31 -1.07; Se -1.63 -0.19 1.99; Se 2.14 -0.56 1.56; Ge -2.74 0.93 0.21; Se -0.14 3.16 1.42"}, "hops": [{"top_eV": 1.28, "neighbours_at_the_top_Å": "Se 2.44, Se 2.47, Se 2.49, As 2.67, Se 2.76, Se 3.27", "next_site_eV": 0.49, "neighbours_there_Å": "As 2.48, Se 2.50, Se 2.52, Se 2.62, Se 2.72, Se 2.74", "guest_moves_Å": 3.3, "film's_largest_move_Å": 2.7, "lesser_sites_passed": 4}, {"top_eV": 2.27, "neighbours_at_the_top_Å": "Se 2.40, Se 2.53, As 2.54, Se 2.58, Se 2.71, Ge 2.90", "next_site_eV": 0.95, "neighbours_there_Å": "Ge 2.52, Se 2.52, Se 2.56, Se 2.69, As 2.71, Se 2.71, As 3.15", "guest_moves_Å": 3.9, "film's_largest_move_Å": 4.0, "lesser_sites_passed": 3}, {"top_eV": 1.68, "neighbours_at_the_top_Å": "Se 2.38, Ge 2.52, Se 2.59, Se 2.77, Se 2.84, As 3.06, As 3.10", "next_site_eV": 0.65, "neighbours_there_Å": "Se 2.42, Se 2.54, Ge 2.60, Se 2.61, Se 2.78, Se 2.85, As 2.88", "guest_moves_Å": 0.5, "film's_largest_move_Å": 1.7, "lesser_sites_passed": 1}, {"top_eV": 1.94, "neighbours_at_the_top_Å": "Se 2.47, Ge 2.52, Se 2.63, Ge 2.64, As 2.65, Se 2.69, As 2.86", "next_site_eV": 1.17, "neighbours_there_Å": "Se 2.47, Se 2.50, As 2.60, Se 2.65, Ge 2.69, As 2.89, Se 2.96", "guest_moves_Å": 0.9, "film's_largest_move_Å": 1.7, "lesser_sites_passed": 5}, {"top_eV": 1.94, "neighbours_at_the_top_Å": "Se 2.39, Se 2.46, Se 2.49, As 2.58, As 2.76, Se 3.35", "next_site_eV": 0.94, "neighbours_there_Å": "Se 2.43, Se 2.47, Se 2.52, Se 2.53, Se 2.65, Ge 2.79", "guest_moves_Å": 4.1, "film's_largest_move_Å": 2.4, "lesser_sites_passed": 6}, {"top_eV": 2.24, "top_is": "the highest point of a pull or a band, as no saddle converged", "neighbours_at_the_top_Å": "Se 2.36, Se 2.40, Se 2.46, Se 2.75, Ge 2.78", "next_site_eV": 1.28, "neighbours_there_Å": "Se 2.38, Se 2.43, Se 2.50, Se 2.59, As 2.61", "guest_moves_Å": 2.9, "film's_largest_move_Å": 2.6, "lesser_sites_passed": 5}], "film's_bonds_changed_at_the_end": {"broken": {"As–Se": 3, "As–As": 1, "As–Ge": 2, "Ge–Se": 7}, "made": {"As–Se": 6, "As–Ge": 2, "Ge–Se": 5, "Ge–Ge": 1}}, "lasting_change_in_the_film_eV": 2.04}}}, "doubts": ["Some of these results are doubtful; see the notes after them."], "notes_on_the_results": {"doubts": ["At the lowest site in cell 2, the guest binds to or undoes a flaw of the cell's own (Se with 1 bonds), which may hold some of the charge, and may be rarer in a real film.", "In cell 2 the guest leaves the film damaged, so a lower way probably exists, which may be a collective one."]}, "run_times": ["further relaxations at one charge, in r²SCAN at the searches' cutoff, in our DFT code, 2 runs (101 atoms): 215 to 266 s each on one H100.", "a stretch of the search for hops, in r²SCAN at the searches' cutoff, in our DFT code, 4 runs (101 atoms): 515 to 3,216 s each on one H100.", "searches for saddles and their ends with a learned potential, and not DFT, 4 runs (101 atoms): 568 to 775 s each on one shared H100.", "saddles from proposed paths, in r²SCAN at the searches' cutoff, in our DFT code, 2 runs (101 atoms): 306 to 358 s each on one H100.", "bands that could complete a lower chain, in r²SCAN at the searches' cutoff, in our DFT code (101 atoms): 85 s on one H100.", "single points in r²SCAN, with the search for lower states, in our DFT code, 8 runs (100 to 101 atoms): 460 to 3,063 s each on 8 vCPUs (AMD EPYC 9755).", "single points in r²SCAN, then r²SCAN+rVV10, then PBEsol, with the search for lower states, in our DFT code, 5 runs (101 atoms): 908 to 1,163 s each on 8 vCPUs (AMD EPYC 9755).", "single points in HSE06, then DD-PBE0, with the search for lower states, in our DFT code, 5 runs (101 atoms): 52 to 59 s each on one H100.", "relaxations of the film with the guest taken out, in r²SCAN at the searches' cutoff, in our DFT code, 2 runs (100 atoms): 1,553 to 2,982 s each on 4 vCPUs (AMD EPYC 9755)."]}